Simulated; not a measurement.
{"formula": "Hf3FeC", "space_group": "Cmcm", "property": "magnetic ordering temperature, exchange couplings and magnons", "method": {"name": "r²SCAN linear response, with a classical Monte Carlo", "program": "The DFT code and UppASD 6.0.2"}, "notes": ["The spins are turned slightly, with all the electrons free to relax, and the energy is mapped on E = −Σ J e·e over pairs of unit vectors, so a positive J favours parallel spins.", "The Curie–Weiss temperature is much rougher than an ordering temperature, and can have the wrong sign where couplings compete.", "A coupling's neighbours are the number of such pairs that an atom of its first site has, on average.", "An element's sites are numbered as they come in the structure.", "The values leave out spin–orbit coupling.", "The remaining notes are on the crystal's structure and ground state.", "r²SCAN puts the magnetic metals Cr, Fe and Co too low in energy beside many of their compounds, so one that has been made can seem unstable, most of all where that element is among its competing phases.", "r²SCAN can give a metal moments that are too large, or that the real one lacks, and can choose the wrong order."], "caution": "Some of these results are doubtful; see the notes after them.", "structure": {"cell": {"a": 3.277, "b": 11.444, "c": 8.752}, "sites": [["Hf", "4c", 0, 0.0588, 0.25], ["Hf", "8f", 0, 0.3686, 0.0574], ["Fe", "4c", 0, 0.7422, 0.25], ["C", "4a", 0, 0, 0]], "relaxed_in": "r²SCAN", "starting_structure": "a calculated one from the Open Quantum Materials Database"}, "values": {"neel_temperature_K": 473, "mean_field_temperature_K": 577, "curie_weiss_temperature_K": -65, "model_keeps_the_order": true, "magnon_bandwidth_meV": 203, "fastest_magnon_speed_km_per_s": 62, "slowest_magnon_speed_km_per_s": 48, "mean_spins_with_what_they_induce_μB": {"Fe": 1.91}, "chief_couplings": [{"pair": "Fe–Fe", "distance_Å": 3.28, "neighbours": 2, "spins": "parallel", "J_meV": 20.1}, {"pair": "Fe–Fe", "distance_Å": 4.68, "neighbours": 4, "spins": "opposed", "J_meV": -10.5}, {"pair": "Fe–Fe", "distance_Å": 5.95, "neighbours": 4, "spins": "parallel", "J_meV": -2.2}, {"pair": "Fe–Fe", "distance_Å": 6.55, "neighbours": 2, "spins": "parallel", "J_meV": 9.0}, {"pair": "Fe–Fe", "distance_Å": 6.58, "neighbours": 4, "spins": "opposed", "J_meV": -2.8}, {"pair": "Fe–Fe", "distance_Å": 7.06, "neighbours": 2, "spins": "opposed", "J_meV": -5.7}, {"pair": "Fe–Fe", "distance_Å": 8.04, "neighbours": 4, "spins": "opposed", "J_meV": -3.7}]}, "ground_state": {"method": "r²SCAN", "program": "dft", "energy_above_hull_meV_per_atom": 112, "magnetic_order": "antiferromagnetic"}, "notes_on_the_results": {"notes": ["In this calculation it is a metal. The moment on Hf1 (0.31 μB) counts as induced, and not as a spin. Induced moments are by Hirshfeld's partitioning.", "All of one atom's couplings add up to: Fe +149 meV. In such a sum each counts as positive where it favours this order. The model fades them out between 12 and 24 Å, and each sum is of the faded ones, though the chief couplings are given whole. In the model, parallel spins lie 83 meV per spin above this order, with the structure held.", "In the model this order is stable against every small turn, so no spiral, canting or other order lies lower.", "The magnons are from linear spin-wave theory without anisotropy. The higher magnons would be broadened by the electrons' spin flips.", "The response is on a k-mesh of 648 points, with a smearing of 0.1 eV.", "A metal's distant couplings converge slowly. In our test on 142 metals of up to 16 atoms, by the force theorem, a k-mesh 1.5 times as fine, with the couplings faded out by 36 Å, changed the mean-field temperature by a median 1%. It changed those stiffnesses and magnon speeds that we would give as values by a median 3%, and one in ten by over 14%, and it reversed the order's stability against small turns in 9 of the metals."]}, "run_times": {"this_property": ["r²SCAN single point (10 atoms, 96 k-points, spin-polarised, light settings): 25 s on 4 vCPUs (Intel Xeon).", "r²SCAN single point with exchange couplings (10 atoms, 648 k-points, spin-polarised): 33 min on 16 vCPUs (Intel Xeon).", "UppASD, classical Heisenberg Monte Carlo temperature scan with the model's ground state and spin waves (2 spins and 698 couplings per cell, supercells of some thousands of spins): 8.2 min on 2 vCPUs (AMD EPYC).", "Together these used 9.2 vCPU-hours."]}}